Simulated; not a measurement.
{"formula": "Ni5B16", "space_group": "Pmma", "property": "electric field gradients and quadrupole couplings", "method": {"name": "r²SCAN", "program": "our DFT code", "known_error": "In our tests on 74 crystals, 83 quadrupole couplings of various elements lay typically 10% from the measured ones, and within 25% four times in five, though small ones can be far off."}, "notes": ["The gradients are for atoms at rest. Vzz is the tensor's principal value of largest size. A coupling is the size of eQVzz/h, for the isotope's tabulated quadrupole moment Q (Stone, IAEA, INDC(NDS)-0833, 2021). A site's number counts its element's sites in the structure's order."], "caution": "Some of these results are doubtful; see the notes after them.", "structure": {"cell": {"a": 19.187, "b": 2.922, "c": 5.493}, "sites": [["Ni", "2a", 0, 0, 0], ["Ni", "4i", 0.1508, 0, 0.4206], ["Ni", "4j", 0.1856, 0.5, 0.0432], ["B", "2e", 0.25, 0, 0.2172], ["B", "2f", 0.25, 0.5, 0.3806], ["B", "4i", 0.0669, 0, 0.6943], ["B", "4i", 0.1047, 0, 0.0163], ["B", "4i", 0.1614, 0, 0.7801], ["B", "4j", 0.0086, 0.5, 0.7034], ["B", "4j", 0.069, 0.5, 0.4941], ["B", "4j", 0.0782, 0.5, 0.1814], ["B", "4j", 0.2037, 0.5, 0.6664]], "relaxed_in": "r²SCAN", "starting_structure": "a guess, made by putting other elements into another crystal's structure, and relaxing or resizing it with learned potentials"}, "values": {"sites": {"Ni1": {"Vzz_1e21_V_per_m2": 3.24, "asymmetry": 0.79, "isotope": "61Ni", "quadrupole_coupling_size_MHz": 12.7, "highest_NQR_line_MHz": 6.96}, "Ni2": {"Vzz_1e21_V_per_m2": -2.8, "asymmetry": 0.64, "isotope": "61Ni", "quadrupole_coupling_size_MHz": 11.0, "highest_NQR_line_MHz": 5.85}, "Ni3": {"Vzz_1e21_V_per_m2": -2.63, "asymmetry": 0.43, "isotope": "61Ni", "quadrupole_coupling_size_MHz": 10.3, "highest_NQR_line_MHz": 5.32}, "B1": {"Vzz_1e21_V_per_m2": -1.12, "asymmetry": 0.74, "Vzz_axis": "along b", "isotope": "11B", "quadrupole_coupling_size_MHz": 1.1, "highest_NQR_line_MHz": 0.599}, "B2": {"Vzz_1e21_V_per_m2": -1.13, "asymmetry": 0.88, "Vzz_axis": "along b", "isotope": "11B", "quadrupole_coupling_size_MHz": 1.11, "highest_NQR_line_MHz": 0.621}, "B3": {"Vzz_1e21_V_per_m2": -0.23, "asymmetry": 0.29, "Vzz_axis": "along b", "isotope": "11B", "quadrupole_coupling_size_MHz": 0.23, "highest_NQR_line_MHz": 0.116}, "B4": {"Vzz_1e21_V_per_m2": 0.96, "asymmetry": 0.7, "Vzz_axis": "at 86° to its shortest bond (to B)", "isotope": "11B", "quadrupole_coupling_size_MHz": 0.939, "highest_NQR_line_MHz": 0.507}, "B5": {"Vzz_1e21_V_per_m2": -0.97, "asymmetry": 0.83, "Vzz_axis": "towards a neighbouring B", "isotope": "11B", "quadrupole_coupling_size_MHz": 0.952, "highest_NQR_line_MHz": 0.528}, "B6": {"Vzz_1e21_V_per_m2": -0.75, "asymmetry": 0.82, "Vzz_axis": "towards a neighbouring B", "isotope": "11B", "quadrupole_coupling_size_MHz": 0.735, "highest_NQR_line_MHz": 0.407}, "B7": {"Vzz_1e21_V_per_m2": -0.87, "asymmetry": 0.66, "Vzz_axis": "at 19° to its shortest bond (to B)", "isotope": "11B", "quadrupole_coupling_size_MHz": 0.852, "highest_NQR_line_MHz": 0.456}, "B8": {"Vzz_1e21_V_per_m2": 0.98, "asymmetry": 0.72, "Vzz_axis": "at 69° to its shortest bond (to B)", "isotope": "11B", "quadrupole_coupling_size_MHz": 0.964, "highest_NQR_line_MHz": 0.522}, "B9": {"Vzz_1e21_V_per_m2": 0.82, "asymmetry": 0.88, "Vzz_axis": "at 56° to its shortest bond (to B)", "isotope": "11B", "quadrupole_coupling_size_MHz": 0.804, "highest_NQR_line_MHz": 0.451}}}, "ground_state": {"method": "r²SCAN", "program": "our DFT code", "energy_above_hull_meV_per_atom": 77, "magnetic_order": "none"}, "notes_on_the_results": {"notes": ["By Löwdin's projections, B1's p orbital along the axis of Vzz holds 0.98 electrons, and the two across it 0.89 each on average; B2's p orbital along the axis of Vzz holds 0.91 electrons, and the two across it 0.85 each on average; B8's p orbital along the axis of Vzz holds 0.85 electrons, and the two across it 0.87 each on average. These counts move charge from anions to cations, so they compare only between sites with like neighbours, and to about 0.03 electron. In our tests an imbalance of under 0.2 electron followed the gradient poorly.", "The gradient at Ni1, Ni2 and Ni3 is less sure than the known error says. In our repeats of gradients over 0.3 × 10²¹ V/m² that passed our other checks, our DFT code's and VASP's sizes differed by over a quarter at 17 of 48 sites of Ni and 12 of 44 of Ir, against 4% of all others.", "At Ni1, Ni2 and Ni3, a coarser mesh of k-points may change the gradient by up to a quarter, or by 0.04 × 10²¹ V/m² where it is small.", "Where the asymmetry is near 1, Vzz's sign and axis say little."]}, "run_times": {"this_property": ["Our DFT code, r²SCAN single point with electric field gradients, 2 runs (42 atoms): 24 s (196 k-points) and 33 s (308 k-points) on 16 vCPUs (AMD EPYC).", "Our DFT code, r²SCAN single point (42 atoms, 280 k-points): 87 s on 16 vCPUs (Intel Xeon).", "Together these used 38 vCPU-minutes."]}}